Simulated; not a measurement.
{"formula": "HoIr", "space_group": "Pm-3m", "property": "relaxed structure and ground state", "method": {"name": "r²SCAN+rVV10", "program": "our DFT code", "spin_orbit_shift_from": {"band gap": "r²SCAN+SOC in VASP"}, "in_general": "The crystal is relaxed with density functional theory in our DFT code, a plane-wave PAW code, using r²SCAN+rVV10, with spin. That is r²SCAN, a meta-GGA functional, with the nonlocal rVV10 term for dispersion forces. DFT starts from a learned potential's guess (PET-MAD or PET-OMat) where that lies near the starting structure, and from the starting structure too where the guess goes far. A few collinear magnetic orders are tried wherever a moment survives, and the relaxation keeps the starting symmetry unless such an order lowers it. All this is at 0 K, for perfectly ordered crystals, without zero-point energy, spin–orbit coupling or a Hubbard U.", "caveats": ["Holding 4f in the core leaves false steps in formation energy. Beyond La's own error against measurement, our sesquioxides in plain r²SCAN are bound too weakly by 0.4 eV for each Pr, 0.25 for Nd and 0.1 for Sm, and too strongly by up to 0.1 for Tb to Er and 0.2 for Tm.", "The steps are smaller in alloys. The energy above competing phases mostly cancels these steps. A frozen 4f shell overstates the lanthanides' contraction. In our r²SCAN tests against measured cells, insulators' volumes were typically 2% too large with Pr or Nd and 1 to 2% too small with Dy to Tm, against 0.5% too large with Y, La or Lu.", "Our PAW files hold the 4f electrons of Ho in the core, as those of a trivalent ion, so its 4f moments and levels are left out unless a method treats that shell by name."]}, "notes": ["Ho is calculated as trivalent, with its 4f electrons held in the core, so their moment and levels are left out. Its PAW file is pslibrary's, regenerated by Quantum ESPRESSO 7.5's atomic code with an added f projector that was set by agreement with VASP.", "Holding 4f in the core leaves false steps in formation energy. Beyond La's own error against measurement, our sesquioxides in plain r²SCAN are bound too weakly by 0.4 eV for each Pr, 0.25 for Nd and 0.1 for Sm, and too strongly by up to 0.1 for Tb to Er and 0.2 for Tm. Gd's and Lu's, with 4f in the valence, are 0.15 and 0.2 too weak on that scale. The steps are smaller in alloys. The energy above competing phases mostly cancels these steps. A frozen 4f shell overstates the lanthanides' contraction. In our r²SCAN tests against measured cells, insulators' volumes were typically 2% too large with Pr or Nd and 1 to 2% too small with Dy to Tm, against 0.5% too large with Y, La or Lu."], "values": {"volume_Å3_per_atom": 19.16, "density_g_per_cm3": 15.48, "band_gap_eV": 0.0, "band_gap_with_spin_orbit_eV": 0.0, "magnetic_order_without_4f_moments": "antiferromagnetic", "net_spin_moment_without_4f_moments_μB_per_formula_unit": 0.0, "largest_atomic_spin_moment_without_4f_moments_μB": 0.18}, "structure": {"cell": {"a": 3.371}, "sites": [["Ho", "1a", 0, 0, 0], ["Ir", "1b", 0.5, 0.5, 0.5]], "relaxed_in": "r²SCAN+rVV10", "starting_structure": "a measured one from the Crystallography Open Database", "before_relaxation": {"space_group": "Pm-3m", "cell": {"a": 3.383}, "sites": [["Ho", "1a", 0, 0, 0], ["Ir", "1b", 0.5, 0.5, 0.5]]}}, "measured": ["Measured at an unlisted temperature: a = 3.383 Å (Acta Crystallographica 18, 837, 1965; COD 2310186). The relaxed volume is 1.1% smaller."], "notes_on_the_results": {"notes": ["Relaxed HoIr: space group Pm-3m, 2 atoms in the primitive cell, 19.16 Å³ per atom, 15.48 g/cm³", "Neighbours: Ho has 8 Ir at 2.92 Å and 6 Ho at 3.37 Å. Ir has 8 Ho at 2.92 Å and 6 Ir at 3.37 Å.", "Formation energy: −0.967 eV per atom, from hcp Ho (space group P6_3/mmc) and fcc Ir (space group Fm-3m).", "Magnetism: undecided, since the lowest states are too close to rank with confidence. The results here are for one of them, which is antiferromagnetic, with no net moment. Spins are opposed in 1/3 of the Ir–Ir pairs at 3.37 Å and in 2/3 at 4.77 Å. The spins form alternating (100) layers, 3.4 Å apart. The moments within atomic spheres, whose radii are about 0.4 of each atom's shortest bond and so grow with it, are Ir ±0.18 μB. DFT often gives a metal weak moments that the real one lacks, so these may not be real. Ho's 4f moment is left out, since its 4f electrons are held in the core.", "This is the lowest state found from five collinear starts. On the structure relaxed from parallel spins, rougher runs with fewer k-points give the states these energies in meV per Ir, by the share of Ir–Ir pairs that are opposed: this order (1/3 at 3.37 Å), −0.8; parallel, 0; no moments, +6.3. With each relaxed and with the full k-points, this state lies 2.8 meV per Ir below parallel spins.", "This order strains the crystal by up to 1.1%, which is averaged out in the structure above.", "Band gap (r²SCAN+rVV10): none, as the valence and conduction bands overlap, by at least 0.43 eV. The density of states at the Fermi level, averaged over about 0.1 eV, is 0.28 per eV per atom.", "Band gap in VASP's r²SCAN, with spin–orbit coupling: none, as the valence and conduction bands overlap by at least 0.40 eV. Without it there is none, as they overlap by at least 0.43 eV. The two overlaps come from different k-points, so a change in them needn't all be the coupling's. The coupling raises the density of states at the Fermi level by 0.02 per eV per atom, which would take the value in our DFT code's r²SCAN+rVV10 to 0.30.", "Spin moments in μB with the coupling (and without it, on the same k-mesh), started from the ground state's own along c: Ir 0.22 (0.27). Orbital moments aren't counted.", "In VASP's r²SCAN the coupling lowers the formation energy by 0.011 eV per atom, which would take the value in our DFT code's r²SCAN+rVV10 to −0.978."]}, "run_times": {"this_calculation": ["Our DFT code, r²SCAN+rVV10 single point, 8 runs: from 3 s (2 atoms, 256 k-points, spin-polarised) to 8 s (4 atoms, 1,024 k-points, spin-polarised, light settings) on 4 vCPUs (AMD EPYC), summing to 42 s.", "Our DFT code, r²SCAN+rVV10 relaxation, 2 runs (2 atoms, 2,916 k-points, spin-polarised, 4 steps): 7 to 8 s each on 4 vCPUs (AMD EPYC).", "Our DFT code, r²SCAN+rVV10 relaxation, 2 runs (spin-polarised): 8 s (2 atoms, 5,488 k-points, 4 steps) and 16 s (4 atoms, 2,744 k-points, 6 steps) on 16 vCPUs (AMD EPYC).", "Our DFT code, r²SCAN+rVV10 single point (4 atoms, 686 k-points, spin-polarised, light settings): 8 s on 4 vCPUs (AMD EPYC).", "Our DFT code, r²SCAN+rVV10 relaxation (4 atoms, 486 k-points, spin-polarised, 6 steps): 21 s on 16 vCPUs (AMD EPYC).", "Our DFT code, r²SCAN+rVV10 single point with band energies, 4 runs (4 atoms, 2,744 k-points, spin-polarised): from 8 s (bands at 58 k-points) to 13 s (bands at 812 k-points) on 16 vCPUs (AMD EPYC), summing to 41 s."]}}